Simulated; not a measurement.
{"formula": "Zr3InN", "space_group": "P4/mbm", "property": "plasma frequency and Fermi velocity", "method": {"name": "r²SCAN", "program": "The DFT code and BoltzTraP2 26.3.1", "known_error": "In our tests on 28 metals, its plasma frequencies missed the measured ones by 13% in the median and were mostly too high, most of all in the magnets Fe and FeSn, at 1.7 and 2.6 times the measured."}, "notes": ["BoltzTraP2 interpolated the bands from 1840 irreducible k-points. The sums over the Fermi surface are at 300 K, without spin–orbit coupling. The plasma frequency is Drude's, unscreened. All electrons are taken to have one mean free path λ, which isn't calculated. Correlations that make electrons heavier are left out."], "structure": {"cell": {"a": 6.199, "c": 4.781}, "sites": [["Zr", "2a", 0, 0, 0], ["Zr", "4h", 0.2066, 0.7066, 0.5], ["In", "2d", 0, 0.5, 0], ["N", "2b", 0, 0, 0.5]], "relaxed_in": "r²SCAN", "starting_structure": "a calculated one from the Alexandria database"}, "values": {"plasma_frequency_eV": 2.24, "rms_fermi_velocity_1e5_m_per_s": 2.83, "resistivity_times_mean_free_path_1e-16_ohm_m2": 29.8, "lowest_plasma_frequency_eV": 2.15, "highest_plasma_frequency_eV": 2.41, "resistivity_times_mean_free_path_along_best_axis_1e-16_ohm_m2": 28.3, "resistivity_times_mean_free_path_along_worst_axis_1e-16_ohm_m2": 30.6}, "ground_state": {"method": "r²SCAN", "program": "dft", "energy_above_hull_meV_per_atom": 67, "magnetic_order": "none"}, "notes_on_the_results": {"notes": ["The plasma frequency is 2.15 eV in the ab plane and 2.41 along c, with a root mean square of 2.24. On their own k-mesh, these sums have 0.44 states per eV and atom at the Fermi level.", "The resistivity times λ is 30.6 × 10⁻¹⁶ Ω m² in the ab plane and 28.3 along c, with a harmonic mean of 29.8.", "The remaining notes are on the crystal's structure and ground state.", "The crystal lies 67 meV per atom above another structure of this formula, one built by analogy with a form of Zr₃AlN, in space group Cmcm."]}, "run_times": {"this_property": ["r²SCAN single point with band energies (10 atoms, 250 k-points, bands at 54 k-points): 16 s on 4 vCPUs (AMD EPYC).", "r²SCAN single point with band energies, 8 runs (10 atoms, 250 k-points): from 9 s (bands at 120 k-points) to 41 s (bands at 1,840 k-points) on 16 vCPUs (AMD EPYC), summing to 2.1 min.", "BoltzTraP2, band interpolation and Boltzmann transport, 5 runs (10 atoms, 8 bands): from 4 s (54 irreducible k-points) to 32 s (1,840 irreducible k-points) on 4 vCPUs (AMD EPYC), summing to 54 s.", "Together these used 38 vCPU-minutes."]}}